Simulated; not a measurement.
{"formula": "Hf2MnAl3", "space_group": "P6_3/mmc", "property": "magnetic ground state among collinear orders", "method": {"name": "r²SCAN", "program": "dft", "known_error": "On metals of V to Ni other than oxides and halides in our tests, it told rightly whether a magnet has a net moment or is an antiferromagnet in 82 of 96, made strong magnets' net moments 14% too large on average, and gave moments to 13 of 22 that have no magnetic order. Its competing phases and elements may have used any of our builds. Put on one zero, their energies agreed within 0.13 meV per atom in nine of ten, but about one magnetic run in fifty ended in another state."}, "notes": ["The moments are spins alone, and a site's is that within a sphere whose radius is about 0.4 of its atom's shortest bond.", "The values with spin–orbit coupling rest on a further run, with no atom moved and the spins started along c. All the others leave it out.", "Plain r²SCAN's moments in the antiferromagnetic metals that we tested were about right where the measured ones are large, but 1 to 2 μB too high where those are about 2 μB or less. Plain r²SCAN also gives moments, small or large, to many metals that have no magnetic order."], "caution": "Some of these results are doubtful; see the notes after them.", "values": {"magnetic_order": "antiferromagnetic", "kind_of_order_is_decided_in_this_method": true, "net_moment_μB_per_formula_unit": 0.0, "site_moments_μB": {"Hf": [0.16, -0.16], "Mn": [3.32, -3.32]}, "with_spin_orbit": {"sizes_of_spin_moments_μB": {"Hf": 0.15, "Mn": 3.32}}, "without_it_on_the_same_k_points": {"sizes_of_spin_moments_μB": {"Hf": 0.16, "Mn": 3.32}}, "list_of_orders": [{"order": "the ground state's order (spins opposed in all of the Mn–Mn pairs at 4.22 Å and 2/3 at 5.29 Å)", "energy_meV_per_magnetic_atom": -123}, {"order": "spins opposed in none of the Mn–Mn pairs at 4.22 Å and 2/3 at 5.29 Å", "energy_meV_per_magnetic_atom": -79}, {"order": "spins opposed in half of the Mn–Mn pairs at 4.22 Å and 2/3 at 5.29 Å", "energy_meV_per_magnetic_atom": -73}, {"order": "spins opposed in half of the Mn–Mn pairs at 4.22 Å and none at 5.29 Å", "energy_meV_per_magnetic_atom": -49}, {"order": "parallel spins", "energy_meV_per_magnetic_atom": 0}]}, "structure": {"cell": {"a": 5.259, "c": 8.486}, "sites": [["Hf", "4f", "1/3", "2/3", 0.0594], ["Mn", "2a", 0, 0, 0], ["Al", "6h", 0.8316, 0.6632, 0.25]], "relaxed_in": "r²SCAN", "starting_structure": "a calculated one from the Open Quantum Materials Database"}, "ground_state": {"method": "r²SCAN", "program": "dft", "energy_above_hull_meV_per_atom": 0}, "notes_on_the_results": {"notes": ["By their coarse meshes of k-points, the list's energies can be several meV off.", "Spins are opposed in all of the Mn–Mn pairs at 4.24 Å and in 2/3 at 5.26 Å. The spins form alternating (102) layers, 3.1 Å apart.", "This is the lowest state found from six collinear starts. The list's distances and energies, per Mn, are from rougher runs with fewer k-points, on the structure relaxed from parallel spins. With the two compared states relaxed and with the full k-points, this state lies 139 meV per Mn below parallel spins. The list leaves out further states, from −39 up.", "By our own fit to the orders' energies, the couplings compete. So a non-collinear order, which this search leaves out, is likely to be lower.", "In its magnetic order, a distortion shifts atoms by up to 0.02 Å, which is averaged out in the structure that is given."]}}